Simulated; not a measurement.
{"step": "Si–H + HCl → Si–Cl + H₂", "site": "a dangling bond on Si, backed by three N", "place": "1.0 Å into the amorphous Si₃N₄ from interface 2, the N face, (000-1), of Al₀.₂₅Ga₀.₇₅N under Si₃N₄", "stack": "Si₃N₄ on the polar faces of Al₀.₂₅Ga₀.₇₅N", "series": ["a molecule that takes the H off one passivated site (at H168, a dangling bond on Si, backed by three N) in a stack of Si₃N₄ on the polar faces of Al₀.₂₅Ga₀.₇₅N, by the molecule", "X–H + HCl → X–Cl + H₂ (X is the site's own atom), at the dangling bond that H168 leaves in a stack of Si₃N₄ on the polar faces of Al₀.₂₅Ga₀.₇₅N, and in stacks of the same bonding, by the channel's share of Al"], "model": "The clean cell has 292 atoms and is 11.5 × 11.5 Å in the plane. It repeats 12 Å of Al₀.₂₅Ga₀.₇₅N and 11 Å of amorphous Si₃N₄, with no vacuum. In the plane the Al₀.₂₅Ga₀.₇₅N has r²SCAN's lattice constant of GaN (a = 3.184 Å). About a quarter of each plane's cations are Al, at random, but its band edges are an ordered alloy's. The film is one small network of about 3.0 g/cm³, which stands in for the glass. 10% of its atoms are H, which its band edges and permittivity leave out. Interface 1 has ten Ga–N and three Al–N bonds to the film. Interface 2 has seven N–Si bonds to the film, with three threefold N atoms left unbonded to it. Both faces' bonding was chosen by counting electrons, to fill every bond and to offset the crystal's polarisation. In r²SCAN the highest filled level, which lies mostly on N in the film, is 0.5 eV over the channel's valence edge. The cell has one twofold N atom, five fourfold N atoms and one fivefold Si atom. The cell has the bonds of a model of Si₃N₄ on the polar faces of GaN. That is one of 48 networks that were annealed by switching bonds under a model of springs, with 21 H atoms on chosen sorts of site. The learned potential PET-MAD relaxed the lowest, and r²SCAN chose among eight for a low energy, a clean gap, a small field in the channel and a usual density. The cell was aged until 47 anneals and pushes with PET-MAD proposed nothing that r²SCAN put 0.01 eV lower. r²SCAN then relaxed its atoms and its period. A real interface has many local structures, and this is only one.", "method": "Plane-wave PAW DFT in our DFT code, with waves that fade out about a cutoff of 510 eV and end at 561, the one k-point (¼, ¼, ¼) and 0.01 eV of Gaussian smearing. A model of springs sketched routes for this step, with its possible partners and the sides from which they meet. PET-MAD and another learned potential followed those, and proposed 2 routes. The meta-GGA r²SCAN took a single point at each one's top, and relaxed the ends of each, with all atoms free in a fixed lattice. It ran a climbing-image nudged elastic band of five inner images on 1 of them. The screened hybrid HSE06 then relaxed that route's ends and band again. The values in the double range-separated hybrid HISS are single points on HSE06's structures. The values in r²SCAN+rVV10 and the GGA RPBE are single points on r²SCAN's structures. The periodic images of each stage's fitted dipole are removed by this study's own model of layered dielectrics. Every functional's start, top and end were solved with a search for lower electronic states. This is one step at one site of one model, and another mechanism can be lower. The energies have no vibrations, tunnelling or temperature.", "known_errors": "Against 10 measured activation energies of H₂'s reaction with dangling bonds and of the H's loss, with zero-point terms, HSE06 was 0.35 eV off on average (16% of their size). That missed our marks, but beat predicting no change between like cases. The others' mean misses were: HISS 0.36 eV (17%), r²SCAN 0.39 eV (18%). At the Si and Ge of a channel, its barriers counted from H₂ in the gas were on average 0.33 eV too low (21%), and its energies to free an H atom 0.48 eV too high (18%). Some of the measured barriers count from H₂ dissolved in the oxide, which could move that first error by 0.1 eV (6%) either way. Those are all in Si, SiGe, SiC or SiO₂, and no other material's, passivant's or step's energy was checked. In 162 cases drawn at random, a wider search from another seed found a top over 0.1 eV lower in r²SCAN for 11, by up to 1.05 eV (65% of its barrier). In 124 cases, VASP's r²SCAN barrier on the same structures differed by 0.01 eV on average (0.9%). A site alone was relaxed once from the clean stack's structure, with no search for lower forms. ", "conventions": "The reaction energy is the end's less the start's. Each is this route's own local minimum, with the reactants or the products side by side, and their lowest form can lie well under it. Atoms keep their numbers in the clean stack, but for added ones and the site's own H, which follow those, and z runs across the layers. Each near atom is given in one periodic image, so a bond may cross the cell's edge. An IAO charge is an atom's charge in our DFT code's intrinsic atomic orbitals.", "bonds_in_HSE06": {"broken": ["Si167–H293", "Cl294–H295"], "formed": ["Si167–Cl294", "H293–H295"]}, "barrier_eV": {"HSE06": 0.65, "HISS": 0.76, "r²SCAN": 0.63, "r²SCAN+rVV10": 0.62, "RPBE": 0.48}, "reverse_barrier_eV": {"HSE06": 0.77, "HISS": 0.86, "r²SCAN": 0.71, "r²SCAN+rVV10": 0.69, "RPBE": 0.65}, "reaction_energy_eV": {"HSE06": -0.12, "HISS": -0.1, "r²SCAN": -0.08, "r²SCAN+rVV10": -0.07, "RPBE": -0.18}, "eV over the neutral passivated site alone and HCl in the gas": {"start": {"HSE06": 1.65, "HISS": 1.47, "r²SCAN": 1.42, "r²SCAN+rVV10": 1.05, "RPBE": 2.5}, "top": {"HSE06": 2.29, "HISS": 2.23, "r²SCAN": 2.05, "r²SCAN+rVV10": 1.67, "RPBE": 2.98}, "end": {"HSE06": 1.52, "HISS": 1.37, "r²SCAN": 1.34, "r²SCAN+rVV10": 0.98, "RPBE": 2.33}}, "eV over the neutral passivated site alone and H₂ in the gas": {"start": {"HSE06": 1.42, "HISS": 1.38, "r²SCAN": 1.37, "r²SCAN+rVV10": 1.25, "RPBE": 1.77}, "top": {"HSE06": 2.07, "HISS": 2.14, "r²SCAN": 2.0, "r²SCAN+rVV10": 1.87, "RPBE": 2.24}, "end": {"HSE06": 1.29, "HISS": 1.27, "r²SCAN": 1.29, "r²SCAN+rVV10": 1.18, "RPBE": 1.59}}, "reaction_energy_between_the_separated_parts_eV": {"HSE06": 0.23, "HISS": 0.1, "r²SCAN": 0.05, "r²SCAN+rVV10": -0.2, "RPBE": 0.74}, "agreement_of_the_functionals": {"spread_of_the_barrier": "0.28 eV, or 43% of HSE06's barrier", "all_give_the_reaction_energy_one_sign": true}, "paths": {"HSE06": {"distance_along_it_angstrom": [0.0, 0.61, 1.33, 1.96, 2.66, 3.51, 4.2], "uncorrected_energy_eV": [0.0, 0.09, 0.47, 0.65, 0.36, -0.03, -0.12], "lengths_angstrom": {"Si167–H293": [1.49, 1.5, 1.62, 1.88, 2.11, 2.37, 2.33], "Si167–Cl294": [3.6, 3.35, 3.05, 2.82, 2.31, 2.15, 2.12], "H293–H295": [1.35, 1.24, 0.95, 0.8, 0.75, 0.74, 0.75], "Cl294–H295": [1.31, 1.34, 1.58, 1.94, 2.07, 2.22, 2.5]}}, "r²SCAN": {"distance_along_it_angstrom": [0.0, 0.64, 1.24, 1.87, 2.51, 3.19, 3.83], "uncorrected_energy_eV": [0.0, 0.12, 0.45, 0.63, 0.37, 0.01, -0.08], "lengths_angstrom": {"Si167–H293": [1.5, 1.51, 1.63, 1.92, 2.13, 2.37, 2.32], "Si167–Cl294": [3.56, 3.31, 3.1, 2.94, 2.41, 2.17, 2.13], "H293–H295": [1.31, 1.19, 0.94, 0.79, 0.75, 0.74, 0.74], "Cl294–H295": [1.32, 1.36, 1.58, 1.94, 2.04, 2.21, 2.53]}}}, "hydrogen's_vibrations_in_r²SCAN": {"moving_atoms_with_all_others_held": ["H293", "H295"], "harmonic_modes_per_cm": {"start": [460, 688, 865, 1072, 2022, 2353], "top": ["135i", 528, 710, 772, 1020, 3520], "end": [318, 458, 629, 689, 940, 4315]}, "zero_point_energy_to_add_eV": {"barrier": {"H": -0.056, "D": -0.04}, "reverse_barrier": {"H": -0.05, "D": -0.035}, "reaction_energy": {"H": -0.007, "D": -0.005}}}, "rates": {"about": "Estimates as (kT/h) exp(−barrier/kT), with any zero-point term above, and with no entropy or tunnelling. They are for atoms that already lie as at that end, so the supply of a reactant isn't in them. A barrier under 0.15 eV has none, nor has a path with no top between its ends, or an end that is held or that lies over a dip. The isotope ratio is from the harmonic partition functions of the modes above. An error of 0.1 eV is a factor of 18 at 125 °C, and of 6 at 400 °C.", "forward at 125 °C": {"log10_per_second": {"HSE06": 5.4, "HISS": 4.0, "r²SCAN": 5.7, "r²SCAN+rVV10": 5.8, "RPBE": 7.6}, "spread_in_decades": 3.6, "rate_over_that_with_D_for_every_moving_H": 1.6}, "forward at 400 °C": {"log10_per_second": {"HSE06": 8.7, "HISS": 7.9, "r²SCAN": 8.8, "r²SCAN+rVV10": 8.9, "RPBE": 10.0}, "spread_in_decades": 2.1, "rate_over_that_with_D_for_every_moving_H": 1.4}, "reverse at 125 °C": {"log10_per_second": {"HSE06": 3.8, "HISS": 2.7, "r²SCAN": 4.6, "r²SCAN+rVV10": 4.8, "RPBE": 5.3}, "spread_in_decades": 2.6, "rate_over_that_with_D_for_every_moving_H": 2.0}, "reverse at 400 °C": {"log10_per_second": {"HSE06": 7.8, "HISS": 7.1, "r²SCAN": 8.2, "r²SCAN+rVV10": 8.4, "RPBE": 8.7}, "spread_in_decades": 1.6, "rate_over_that_with_D_for_every_moving_H": 1.8}}, "electrons_in_HSE06": {"gap of Al₀.₂₅Ga₀.₇₅N, eV": 3.72, "start": {"iao_charges": {"H293": -0.18, "Cl294": -0.13, "H295": 0.18, "Si167": 1.3}}, "top": {"iao_charges": {"H293": 0.0, "Cl294": -0.44, "H295": 0.09, "Si167": 1.47}, "localised orbitals over the valence edge of Al₀.₂₅Ga₀.₇₅N": [{"eV": 4.9, "spin": "both", "filling": 0.0, "largest_shares": {"Si167": 0.12, "H293": 0.05, "H295": 0.04, "Si221": 0.03}}]}, "end": {"iao_charges": {"H293": -0.02, "Cl294": -0.22, "H295": 0.05, "Si167": 1.4}}}, "ends_in_HSE06": {"start": [{"atom": "H293", "bonds_angstrom": {"Si167": 1.491}}, {"atom": "Cl294", "bonds_angstrom": {"H295": 1.307}}, {"atom": "H295", "bonds_angstrom": {"Cl294": 1.307}}, {"atom": "Si167", "bonds_angstrom": {"H293": 1.491, "N259": 1.74, "N8": 1.747, "N248": 1.781}, "bond_angles_degrees": [99.8, 102.0, 110.4, 112.4, 112.6, 118.6]}], "end": [{"atom": "H293", "bonds_angstrom": {"H295": 0.746}}, {"atom": "Cl294", "bonds_angstrom": {"Si167": 2.116}}, {"atom": "H295", "bonds_angstrom": {"H293": 0.746}}, {"atom": "Si167", "bonds_angstrom": {"N259": 1.714, "N8": 1.736, "N248": 1.795, "Cl294": 2.116}, "bond_angles_degrees": [95.1, 99.0, 110.9, 114.1, 116.0, 120.2]}]}, "near_atoms_in_HSE06_angstrom": {"start": {"H295": [-1.27, 0.04, 0.1], "H293": [0.01, -0.38, 0.03], "Si167": [0.16, -1.8, 0.46], "Cl294": [-2.39, 0.72, 0.09], "H163": [-0.66, 1.47, 1.42], "N8": [0.13, -1.65, 2.21], "N273": [-0.28, -1.53, -2.33], "N248": [1.7, -2.2, -0.33], "H174": [2.28, 0.89, 1.35], "N271": [-0.8, 1.5, -2.31], "N11": [-0.68, 1.38, 2.44], "N252": [1.79, 0.41, -2.26], "Si227": [-1.43, -0.16, -2.73], "Al23": [-1.19, -0.4, 2.94], "N259": [-1.15, -2.8, -0.08], "Si230": [2.99, 0.92, -1.05], "N13": [2.35, 0.71, 2.36], "N173": [2.49, 2.29, -0.18], "Si189": [1.42, -2.41, -2.08], "Si195": [-0.81, -3.07, -1.76], "N246": [3.85, -0.42, -0.15], "Si219": [3.3, -2.06, 0.32], "N288": [-3.18, -0.62, -2.36], "N5": [-2.87, -0.88, 2.57], "N256": [-2.54, 3.52, -0.91], "Ga20": [-0.29, -3.49, 2.85], "H164": [-3.8, 2.27, 1.32], "N175": [-5.04, 0.9, -1.02]}, "top, those over 0.1 Å from the start": {"H295": [0.0, 0.0, 0.0], "H293": [0.77, -0.18, -0.06], "Cl294": [-1.93, 0.03, 0.24], "Al23": [-1.21, -0.33, 2.83], "N259": [-1.11, -2.89, -0.09], "N5": [-2.94, -0.87, 2.9]}, "end, those over 0.1 Å from the start": {"H295": [1.22, 0.75, 0.17], "H293": [1.4, 0.02, 0.12], "Si167": [0.02, -1.82, 0.47], "Cl294": [-1.13, -0.1, 0.01], "N248": [1.61, -2.09, -0.33], "N259": [-1.15, -2.94, -0.1], "N173": [2.62, 2.41, -0.24], "N256": [-2.54, 3.41, -0.87]}}, "run_times": ["r²SCAN relaxation in our DFT code (292 atoms): 58 s on 16 vCPUs (AMD EPYC).", "r²SCAN single point with a search for lower states in our DFT code, 2 runs (292 atoms): 137 to 208 s each on 16 vCPUs (AMD EPYC, Intel Xeon).", "sketches of the reaction's routes from a model of springs: 5 s on 2 vCPUs (AMD EPYC).", "searches for saddles and their ends with a learned potential, and not DFT (294 atoms): 24 s on one shared H100.", "r²SCAN single point in our DFT code, 2 runs (294 atoms): 65 to 97 s each on 16 vCPUs (Intel Xeon, Intel Xeon 6975P-C).", "r²SCAN relaxation of a reaction's end in our DFT code, 4 runs (292 to 294 atoms): 96 to 211 s each on 16 vCPUs (AMD EPYC, AMD EPYC 9755).", "search of the reaction's routes with the learned potential PET-MAD (294 atoms): 1,087 s on 16 vCPUs (Intel Xeon).", "r²SCAN relaxation of a reaction's end in our DFT code (294 atoms): 15 s on one H100.", "r²SCAN elastic band in our DFT code (294 atoms): 43 s on one H100.", "r²SCAN single point with a search for lower states in our DFT code, 3 runs (294 atoms): 12 s each on one H100.", "HSE06 relaxation in our DFT code (292 atoms): 342 s on 16 vCPUs (AMD EPYC).", "HSE06 single point with a search for lower states in our DFT code (292 atoms): 37 s on one H200.", "HSE06 relaxation of a reaction's end in our DFT code, 3 runs (292 to 294 atoms): 17 s each on one H100.", "HSE06 elastic band in our DFT code (294 atoms): 92 s on one H100.", "HSE06 single point with a search for lower states in our DFT code, 4 runs (292 to 294 atoms): 37 to 38 s each on one H100.", "HISS single point with a search for lower states in our DFT code, 4 runs (292 to 294 atoms): 51 to 52 s each on one H100.", "HISS single point with a search for lower states in our DFT code (292 atoms): 59 s on one H200.", "RPBE single point with a search for lower states in our DFT code, 3 runs (294 atoms): 11 s each on one H100.", "RPBE single point with a search for lower states in our DFT code, 2 runs (292 atoms): 109 to 227 s each on 16 vCPUs (AMD EPYC, Intel Xeon).", "r²SCAN+rVV10 single point with a search for lower states in our DFT code, 3 runs (294 atoms): 12 s each on one H100.", "r²SCAN+rVV10 single point with a search for lower states in our DFT code, 2 runs (292 atoms): 242 to 258 s each on 16 vCPUs (Intel Xeon).", "r²SCAN displacements of hydrogen in our DFT code, 3 runs (294 atoms): 543 to 589 s each on 16 vCPUs (AMD EPYC 9755, Intel Xeon 6975P-C)."]}